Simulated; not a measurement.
{"formula": "Ga2Si2O7", "space_group": "P2_1/c", "property": "point defect", "of": {"defect": "V on Ga's site"}, "method": {"name": "HSE06 supercell at one k-point, with the atoms held where r²SCAN left them after a search in PBEsol, and corrected for its size", "program": "VASP 6.6.1, with our DFT code for the band gap and the permittivities, and pydefect 0.10.1 for the correction", "known_error": "Twelve levels of V to Ni in five semiconductors, none an oxide or halide, lay 0.2 eV too near the valence band on average and up to 0.75."}, "notes": ["Charges from +2 to −2 were calculated, in a supercell of 88 atoms whose images lie 9.9 Å apart. There, at one mean-value k-point, away from Γ, VASP relaxed 26 defect structures with PBEsol, and then, with r²SCAN, the best at each charge that the defect held. A relaxation stops, often at its first step in the second functional, once it is predicted to gain under 4 meV more in the first or 8 meV in the second, and that gain is counted. One that runs out of steps may have up to 50 meV left. The size correction (after Kumagai and Oba) uses a static permittivity of 6.6 to 10.4 by axis.", "VASP then ran HSE06 on four of the defect's structures and on the perfect cell, with the atoms held. Those are the states that were stable in r²SCAN or might become so, with any other spin that lay lowest in PBEsol but that neither of the two could hold, and the hybrid hasn't tested any other charge. The valence-band top is the perfect cell's highest level, moved by r²SCAN's step from its k-point to the true top, and the gap of 5.8 eV is HSE06's by our DFT code.", "Where V has a partly filled d or f shell, its levels are less sure, since its structures and spins come from semilocal functionals, and a hybrid too can misplace such a shell.", "Only the nearest neighbours are listed, so longer bonds may be left out.", "The remaining notes are on the crystal's structure and ground state.", "The gap in r²SCAN is typically 20 to 30% too narrow, by our tests."], "caution": "Some of these results are doubtful; see the notes after them.", "structure": {"cell": {"a": 4.74, "b": 9.414, "c": 5.525, "beta": 102.31}, "sites": [["Ga", "4e", 0.3486, 0.1823, 0.6462], ["Si", "4e", 0.152, 0.6014, 0.3321], ["O", "2a", 0, 0, 0], ["O", "4e", 0.1029, 0.2091, 0.3102], ["O", "4e", 0.2991, 0.5085, 0.1506], ["O", "4e", 0.4044, 0.7018, 0.502]], "relaxed_in": "r²SCAN", "starting_structure": "a calculated one from the Alexandria database"}, "values": {"host_band_gap_eV": 5.83, "stable_charges": [2, 1, 0, -1], "transition_levels": [{"charges": "+2/+1", "above_valence_band_eV": 0.32, "below_conduction_band_eV": 5.51}, {"charges": "+1/0", "above_valence_band_eV": 2.52, "below_conduction_band_eV": 3.3}, {"charges": "0/-1", "above_valence_band_eV": 5.11, "below_conduction_band_eV": 0.71}]}, "ground_state": {"method": "r²SCAN", "program": "our DFT code", "energy_above_hull_meV_per_atom": 32, "magnetic_order": "none"}, "notes_on_the_results": {"notes": ["As the Fermi level rises through the gap, the defect's charge goes from +2 to +1, then 0, then −1. (+2/+1) lies 0.32 eV above the valence-band top and 5.51 eV below the conduction-band bottom. (+1/0) lies 2.52 eV above the valence-band top and 3.30 eV below the conduction-band bottom. (0/−1) lies 5.11 eV above the valence-band top and 0.71 eV below the conduction-band bottom.", "Counting from the valence-band top, the study from r²SCAN's energies, in the same gap, has (+2/+1) at 0.98 eV; (+1/0) at 2.95 eV; (0/−1) at 5.17 eV.", "At a charge of +2, it has 5 O at 1.73 to 1.98 Å, where Ga had 5 O at 1.81 to 2.05 Å. At a charge of +1, with one unpaired electron and 89% of the atoms' spin on one V, it has 5 O at 1.75 to 2.01 Å, where Ga had 5 O at 1.81 to 2.05 Å. At a charge of 0, with two unpaired electrons and 96% of the atoms' spin on one V, it has 5 O at 1.87 to 2.09 Å, where Ga had 5 O at 1.81 to 2.05 Å. At a charge of −1, with three unpaired electrons and 98% of the atoms' spin on one V, it has 5 O at 2.01 to 2.17 Å, where Ga had 5 O at 1.81 to 2.05 Å, and lies 0.3 Å off the site.", "At a charge of +2, HSE06 leaves a force of 0.8 eV/Å, net of any in the perfect cell, on an atom, so that state might gain up to some tenths of an eV by relaxing.", "In the study in r²SCAN, the last hole at a charge of +2 is bound hardly more deeply, if at all, than one that traps itself in the perfect crystal, which gains 1.10 eV with its self-interaction avoided. So it may belong or pass to the host, and that charge may not be stable. HSE06 often makes so wide a gap too narrow, by a few tenths of an eV or, in the widest, by over 2 eV, so levels may lie further from one edge or both than is given, and one just inside the true gap may be missed.", "The remaining notes are on the crystal's structure and ground state.", "Learned potentials relaxed some other structures of this formula and put them higher, and DFT didn't calculate them, so one may still be lower."]}, "run_times": {"this_property": ["Our DFT code, r²SCAN single point (22 atoms, 40 k-points): 8 s on 4 vCPUs (Intel Xeon 6975P-C).", "Our DFT code, HSE06 single point with band energies (22 atoms, 24 k-points, bands at 3 k-points): 76 s on 16 vCPUs (AMD EPYC).", "Our DFT code, r²SCAN single point with band energies (22 atoms, 90 k-points, bands at 4 k-points): 5 s on 16 vCPUs (AMD EPYC).", "Our DFT code, r²SCAN DFPT Γ-point phonons, permittivity and Born charges with their ground state (22 atoms, 40 k-points, further k-points of its own for the field's response): 28 s on 16 vCPUs (AMD EPYC).", "pydefect, finite-size charge corrections, 27 runs: 2 to 4 s each on 4 vCPUs, summing to 73 s.", "Its runs, timed or not, include those on the perfect crystal, and the semilocal search for the defect's structures."]}}